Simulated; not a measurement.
{"material": "amorphous Hf₄₂Y₂₆Zr₁₉Sc₁₃ oxide", "family": "amorphous high-κ oxides", "design": {"base": "Hf", "second": "Y", "second_percent": 26, "third": "Sc", "third_percent": 13, "fourth": "Zr", "fourth_percent": 19, "nitrogen": 0}, "nominal_atomic_percent": {"Hf": 14.97, "O": 64.35, "Sc": 4.63, "Y": 9.27, "Zr": 6.77}, "method": "One cell of this glass, which learned potentials quenched from the melt and DFT then relaxed. One cell's values scatter about the glass's. Springs kept the hot anions from pairing. So fast a quench leaves more disorder than a real glass has, and the composition may really crystallise or unmix. VASP then calculated the cells in r²SCAN+rVV10 at one k-point, without spin. A cell counts as relaxed if no force is over 0.15 eV/Å. A learned potential proposes how the ions follow a strain or a field, and directions in which it slides are pinned. That can leave one cell's modulus a fifth too high. The moduli are Voigt's averages, an upper bound. Neighbours are counted within 1.32 times the cation's usual distance to its three nearest anions, and their means are over the cations. The mean bond length averages each kind of bond's median. The formation energy is from the elements' crystals and molecules, whose runs had their own cutoff and k-meshes, with no correction. The electrons' responses are plain r²SCAN's. The spectrum is of independent electrons on a finer mesh, with the empty bands raised by HSE06's shift. Tauc's line is fitted where α is 30,000 to 200,000 per cm, and no gap is given where it ends well below the cells' lowest transitions. The index is at 633 nm, from ε∞ in a finite field, with that spectrum's dispersion.", "check_against_measurements": {"summary": "Against measurements on dense films and bulk glasses of oxides and oxynitrides, this method's mean error, and its root-mean-square error in a change, were: density 1% low and 5% (45 cases); Young's modulus 18% low and 21% (29 cases); index 1% high and 3% (34 cases); dielectric constant κ 3% low and 37% (76 cases); Tauc gap 13% low and 23% (31 cases, and 1 with no value). Over amorphous materials of all sorts, they were 1% high and 2% for 50 bond lengths, and 1% high and 13% for 53 coordination numbers. No formation energy or thermal conductivity was compared.", "properties": {"density": {"bar": "met", "least_change_taken_as_resolved": "12%"}, "Young's modulus": {"bar": "missed, with an error in a change of 21% (23% among films), against a bar of 11% and 64% for predicting no change", "least_change_taken_as_resolved": "26%"}, "refractive index": {"bar": "missed, with an error in a change of 4.1% among films, against a bar of 3.5% and 19% for predicting no change", "least_change_taken_as_resolved": "7%"}, "dielectric constant κ": {"bar": "missed, with an error in a change of 37% (45% among films), against a bar of 15% and 90% for predicting no change", "least_change_taken_as_resolved": "57%"}, "Tauc gap": {"bar": "missed, with an error in a change of 23%, against a bar of 9% and 39% for predicting no change", "least_change_taken_as_resolved": "26%"}, "mean bond length": {"bar": "missed, with an error in a change of 2.7% among films, against a bar of 2% and 22% for predicting no change", "least_change_taken_as_resolved": "4%"}, "mean coordination number": {"bar": "missed, with an error in a change of 13% (15% among films), against a bar of 10% and 69% for predicting no change", "least_change_taken_as_resolved": "17%"}}}, "atoms_in_the_cell": {"Hf": 15, "O": 65, "Sc": 5, "Y": 9, "Zr": 7}, "density_g_per_cm3": 6.999, "youngs_modulus_gpa": 128.647, "mean_coordination": 6.444, "mean_bond_length_angstrom": 2.167, "formation_energy_ev_per_atom": -3.759, "static_dielectric_constant": 20.706, "refractive_index": 2.1, "tauc_gap_ev": 5.279, "bulk_modulus_gpa": 132.411, "shear_modulus_gpa": 48.072, "electronic_dielectric_constant": 4.275, "hse06_gap_between_levels_at_gamma_ev": 5.366, "failures": [], "structure_from_the_learned_potential": {"cubic_cell_side_angstrom": 10.905, "positions_angstrom": {"Hf": [[1.682, 3.323, 4.862], [2.292, 6.515, 0.476], [8.414, 0.358, 7.338], [3.168, 2.489, 10.139], [10.805, 9.008, 2.432], [8.193, 8.19, 7.706], [5.105, 0.777, 5.686], [6.074, 10.071, 1.081], [0.062, 1.153, 1.611], [5.785, 4.385, 0.767], [10.269, 1.363, 4.736], [8.606, 5.678, 10.758], [4.92, 7.415, 9.409], [2.777, 4.613, 8.046], [10.504, 6.202, 7.866]], "O": [[3.077, 6.956, 2.339], [8.278, 1.07, 5.257], [10.387, 1.026, 7.193], [1.086, 5.131, 4.174], [8.453, 9.874, 8.815], [1.786, 1.907, 0.694], [3.76, 0.298, 4.195], [0.798, 4.614, 7.508], [1.067, 8.181, 0.923], [10.392, 8.357, 7.85], [5.886, 8.915, 10.236], [3.64, 6.351, 8.039], [4.236, 6.195, 4.636], [4.554, 6.057, 0.204], [6.835, 6.917, 4.198], [3.151, 8.12, 10.235], [9.317, 7.4, 0.817], [7.027, 2.91, 1.462], [7.095, 5.952, 1.189], [8.861, 6.917, 9.144], [9.345, 1.146, 2.865], [4.448, 2.866, 0.667], [6.114, 8.316, 2.107], [10.633, 3.144, 5.689], [0.906, 8.221, 3.989], [1.065, 6.986, 6.41], [0.393, 2.657, 3.199], [4.22, 10.601, 1.254], [9.492, 4.371, 1.072], [8.637, 3.866, 3.928], [9.417, 6.302, 3.546], [0.849, 6.824, 9.42], [10.449, 10.266, 0.804], [10.693, 10.314, 4.49], [6.403, 7.307, 7.818], [5.337, 4.704, 2.762], [9.154, 6.944, 6.278], [6.417, 0.464, 7.317], [5.995, 9.824, 5.194], [7.057, 4.294, 9.993], [1.213, 10.02, 9.204], [9.893, 4.557, 9.325], [1.437, 2.43, 8.677], [5.321, 2.689, 6.357], [3.231, 8.56, 5.165], [2.38, 4.569, 10.14], [6.351, 4.967, 5.908], [6.77, 0.236, 2.649], [4.312, 8.823, 7.957], [3.096, 4.125, 6.088], [1.426, 10.548, 2.488], [0.942, 5.3, 1.403], [1.475, 1.277, 5.378], [3.604, 0.461, 6.988], [3.25, 3.14, 3.681], [3.303, 0.588, 9.603], [8.768, 4.523, 6.978], [8.87, 9.03, 3.04], [5.716, 2.216, 4.025], [8.285, 2.23, 8.32], [6.534, 0.557, 10.544], [8.589, 9.513, 6.156], [10.082, 1.94, 0.031], [1.325, 9.784, 6.535], [4.322, 3.45, 8.729]], "Sc": [[7.722, 10.163, 4.244], [10.606, 8.597, 5.803], [2.209, 6.813, 4.581], [7.585, 2.215, 3.212], [7.997, 7.346, 2.459]], "Y": [[5.165, 7.882, 5.929], [7.986, 2.135, 10.59], [4.24, 1.588, 2.506], [2.115, 8.209, 7.993], [0.416, 3.796, 10.755], [2.328, 10.026, 0.286], [5.17, 10.641, 8.869], [10.326, 8.679, 10.077], [6.605, 3.74, 7.734]], "Zr": [[4.822, 4.027, 4.835], [2.079, 10.193, 4.614], [5.008, 6.687, 2.738], [1.693, 0.547, 7.763], [10.44, 4.724, 2.889], [8.159, 5.493, 5.128], [10.17, 3.133, 7.635]]}}, "structure_relaxed_by_dft": {"cubic_cell_side_angstrom": 10.848, "positions_angstrom": {"Hf": [[1.664, 3.343, 4.719], [2.237, 6.432, 0.289], [8.237, 0.472, 7.131], [3.267, 2.349, 10.099], [10.718, 8.823, 2.37], [8.153, 8.116, 7.622], [4.819, 0.998, 5.786], [6.136, 9.971, 1.138], [0.092, 1.043, 1.537], [5.717, 4.294, 0.702], [10.222, 1.367, 4.626], [8.582, 5.649, 10.725], [4.965, 7.276, 9.322], [2.955, 4.358, 7.812], [10.573, 6.211, 7.885]], "O": [[2.954, 6.952, 2.172], [8.218, 1.035, 5.123], [10.244, 1.03, 7.06], [1.037, 5.108, 3.928], [7.732, 9.908, 8.456], [1.806, 1.738, 0.582], [3.751, 0.289, 4.198], [0.866, 4.545, 7.552], [1.073, 8.167, 0.809], [10.24, 8.463, 7.848], [5.904, 8.738, 10.323], [3.689, 6.193, 7.973], [4.309, 6.335, 4.42], [4.522, 6.018, 0.241], [7.004, 7.074, 4.537], [3.19, 8.036, 10.082], [9.361, 7.297, 0.966], [6.809, 2.794, 1.548], [7.023, 5.955, 1.171], [8.854, 6.972, 9.184], [9.274, 1.262, 2.726], [4.262, 2.935, 0.845], [6.107, 8.306, 2.361], [10.599, 3.158, 5.615], [0.893, 8.116, 3.978], [1.04, 6.978, 6.438], [0.431, 2.613, 3.113], [4.301, 10.45, 1.424], [9.354, 4.142, 0.981], [8.594, 3.816, 3.918], [9.35, 6.205, 3.565], [0.919, 6.9, 9.354], [10.197, 10.145, 0.843], [10.669, 10.29, 4.345], [6.435, 7.086, 7.779], [5.303, 4.724, 2.709], [9.197, 6.815, 6.322], [6.291, 1.222, 7.292], [5.934, 9.991, 5.584], [7.093, 4.244, 9.973], [1.314, 10.036, 9.131], [9.876, 4.606, 9.264], [1.759, 2.382, 8.539], [4.278, 2.964, 6.46], [3.166, 8.483, 5.287], [2.408, 4.564, 9.961], [6.293, 4.709, 5.851], [6.629, 0.26, 2.789], [4.471, 8.729, 7.932], [2.802, 4.757, 5.727], [1.43, 10.385, 2.382], [0.818, 5.274, 1.218], [1.472, 1.276, 5.315], [3.468, 0.319, 7.085], [3.28, 3.059, 3.65], [3.749, 0.49, 9.803], [8.615, 4.375, 6.948], [8.786, 8.979, 3.047], [5.716, 2.309, 4.338], [8.349, 2.166, 8.396], [6.659, 0.513, 10.614], [8.595, 9.448, 6.042], [10.167, 1.822, 10.728], [1.224, 9.709, 6.419], [4.565, 3.478, 8.954]], "Sc": [[7.51, 9.972, 4.277], [10.51, 8.561, 5.734], [2.185, 6.666, 4.676], [7.526, 2.196, 3.317], [7.941, 7.259, 2.567]], "Y": [[5.194, 7.873, 5.88], [8.074, 2.17, 10.672], [4.507, 1.554, 2.548], [2.272, 8.236, 7.86], [0.502, 3.7, 10.599], [2.508, 9.951, 0.28], [5.471, 10.512, 8.805], [10.378, 8.615, 10.067], [6.483, 3.504, 7.739]], "Zr": [[4.666, 4.228, 4.72], [2.059, 10.083, 4.513], [4.854, 6.685, 2.44], [1.523, 0.535, 7.589], [10.305, 4.636, 2.779], [8.118, 5.433, 5.185], [10.063, 3.175, 7.555]]}}, "run_times": ["melt and quench on the learned potential PET-MAD-S 1.6 (with VASP's single points, to correct its pressure), 6 runs (98 to 101 atoms): 6,652 to 18,225 s each on 4 vCPUs (AMD EPYC, Intel Xeon).", "r²SCAN+rVV10 relaxation in VASP, 6 runs (98 to 101 atoms): 299 to 1,102 s each on 16 vCPUs (AMD EPYC, Intel Xeon).", "r²SCAN response to a field in VASP, 4 runs (98 to 101 atoms): 926 to 2,684 s each on 16 vCPUs (AMD EPYC).", "r²SCAN+rVV10 force constants in VASP, 4 runs (98 to 101 atoms): 387 to 1,314 s each on 16 vCPUs (AMD EPYC).", "r²SCAN+rVV10 elastic constants in VASP, with no result: 1,843 s on 16 vCPUs (AMD EPYC).", "HSE06 levels in VASP, 4 runs (98 to 101 atoms): 183 to 433 s each on 16 vCPUs (AMD EPYC, Intel Xeon).", "r²SCAN optical spectrum in VASP, 4 runs (98 to 101 atoms): 534 to 1,201 s each on 16 vCPUs (AMD EPYC, Intel Xeon).", "r²SCAN+rVV10 elastic constants in VASP, 5 runs (98 to 101 atoms): 869 to 1,705 s each on 16 vCPUs (AMD EPYC, Intel Xeon)."]}